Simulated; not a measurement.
{"formula": "Mg3CdO4", "space_group": "Pmmm", "property": "large polarons", "method": {"name": "r²SCAN, by Fröhlich's model and Feynman's solution of it, from the band masses, the Born charges and the vibrations at Γ", "program": "dft", "known_error": "In our tests on six simple semiconductors and halides, the electrons' coupling lay within 20% of the value that follows from measurements in five (listed by Devreese, arXiv:cond-mat/0004497) and was half of it in CuCl (whose measured phonon we took from memory), and holes, edges of d or f bands and compounds of Pb, Bi or Po weren't tested."}, "notes": ["Masses are in electron masses, at the polar phonons' energy from each band edge, and α is the Fröhlich coupling. The model leaves out short-range forces, which can trap a carrier whatever its α.", "Here k is in the reciprocal vectors of the cell that is given.", "The remaining notes are on the crystal's structure and ground state.", "The gap in r²SCAN is typically 20 to 30% too narrow, by our tests."], "caution": "The crystal's structure or ground state is in some doubt; see the notes after the results.", "structure": {"cell": {"a": 3.06, "b": 4.381, "c": 6.207}, "sites": [["Mg", "1a", 0, 0, 0], ["Mg", "2t", 0.5, 0.5, 0.2396], ["Cd", "1c", 0, 0, 0.5], ["O", "1e", 0, 0.5, 0], ["O", "1g", 0, 0.5, 0.5], ["O", "2s", 0.5, 0, 0.2234]], "relaxed_in": "r²SCAN", "starting_structure": "a calculated one from the Open Quantum Materials Database"}, "values": {"electron_frohlich_coupling": 1.75, "electron_polaron_binding_meV": 124, "electron_polaron_mass_m_e": 0.44, "hole_frohlich_coupling": 3.82, "hole_polaron_binding_meV": 277, "hole_polaron_mass_m_e": 4.0, "mean_longitudinal_polar_phonon_meV": 69}, "ground_state": {"method": "r²SCAN", "program": "dft", "energy_above_hull_meV_per_atom": 83, "magnetic_order": "none"}, "notes_on_the_results": {"notes": ["ε∞ is 3.57 and ε₀ is 16.2, and 1/ε∞ − 1/ε₀, as a mean over directions, is 0.218. The longitudinal polar modes that screen most lie between 48 and 83 meV.", "Electrons, at Γ: the conductivity mass is 0.32, and α uses ⟨√m⟩² = 0.32. Summed over the polar modes, α is 1.75, and with a mean phonon of 69 meV the length √(ħ/2mω) is 13.2 Å. The polaron is bound by 124 meV, and its mass is 0.44.", "Holes, at a point near k = (0.11, 0.5, 0.5): the conductivity mass is 1.2, and α uses ⟨√m⟩² = 1.5. Summed over the polar modes, α is 3.82, and with a mean phonon of 69 meV the length √(ħ/2mω) is 6.1 Å. The polaron is bound by 277 meV, and its mass is 4.0. With the band's anisotropy, the coupling is taken to add to the polaron's mass as α = 4.58 would in a round band. By direction and band, the masses run from about 0.70 to 5.7 or more, so one mass stands for them only roughly.", "The remaining notes are on the crystal's structure and ground state.", "Another structure of this formula, one built by analogy with a form of Ca₃CdO₄, in space group Cmmm, lies 6 meV per atom below the crystal."]}, "run_times": {"this_property": ["r²SCAN DFPT Γ-point phonons, permittivity and Born charges with their ground state (8 atoms, 108 k-points, further k-points of its own for the field's response): 18 s on 16 vCPUs (Intel Xeon).", "r²SCAN single point with band energies, 2 runs (8 atoms, 108 k-points): 14 s (bands at 56 k-points) and 17 s (bands at 98 k-points) on 4 vCPUs (Intel Xeon).", "Together these used 6.9 vCPU-minutes."]}}